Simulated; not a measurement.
{"formula": "FePS", "space_group": "P2_1/c", "property": "point defect", "of": {"defect": "P vacancy"}, "method": {"name": "r²SCAN supercell at one k-point, searched from several starting structures in PBEsol, corrected for its size, and set against HSE06's band edges", "program": "VASP 6.6.1, with our DFT code for the band edges and the permittivity, and pydefect 0.10.1 for the correction", "known_error": "This sort of defect wasn't checked systematically, but donors' levels deeper than 0.1 eV were 0.4 eV from measured ones on average, and anion vacancies' 0.6 eV; formation energies were 0.5 eV off for Schottky and Frenkel pairs, nearly all in halides, and a like calculation of neutral oxygen vacancies was 0.8 eV off."}, "notes": ["Charges from +3 to −3 were calculated, in a supercell of 72 atoms whose images lie 10.5 Å apart. There, at one mean-value k-point, away from Γ, VASP relaxed 23 defect structures with PBEsol, and then, with r²SCAN, the best at each charge that the defect held. A relaxation stops, often at its first step in the second functional, once it is predicted to gain under 4 meV more in the first or 8 meV in the second, and that gain is counted. One that runs out of steps may have up to 50 meV left. The size correction (after Kumagai and Oba) uses a static permittivity of 27 to 31 by axis.", "This method has missed carriers that trap themselves on low-spin Co in its oxides, so it may miss one on Fe here, and a level near a band edge may in truth be deeper."], "caution": "Some of these results are doubtful; see the notes after them.", "structure": {"cell": {"a": 5.5, "b": 5.489, "c": 5.544, "beta": 111.11}, "sites": [["Fe", "4e", 0.2235, 0.0008, 0.2075], ["P", "4e", 0.3524, 0.6264, 0.1266], ["S", "4e", 0.1596, 0.1255, 0.8162]], "relaxed_in": "r²SCAN", "starting_structure": "a calculated one from the Materials Project"}, "values": {"host_band_gap_eV": 1.2, "stable_charges": [0, -1], "further_charges_may_be_stable": true, "transition_levels": [{"charges": "0/-1", "above_valence_band_eV": 0.67, "below_conduction_band_eV": 0.53}], "formation_energy_with_fermi_level_at_valence_band_top_eV": {"0": 2.65, "-1": 3.31, "-2": 4.69, "-3": 6.27}, "formation_energy_with_fermi_level_in_mid_gap_eV": null, "growth_for_these_energies": {"favours_the_defect": "most", "chemical_potentials_from_elements_at_0_K_eV": {"P": -0.26}, "in_equilibrium_with": ["the phases into which the crystal would decompose, in its place", "solid FeP₂ from the Materials Project", "solid FeS₂ from the Materials Project", "solid Fe₄S₅ from Alexandria"]}, "opposite_growth": {"chemical_potentials_from_elements_at_0_K_eV": {"P": -0.23}, "in_equilibrium_with": ["the phases into which the crystal would decompose, in its place", "solid FeP₂ from the Materials Project", "solid FeP₄ from the Materials Project"], "adds_to_formation_energy_eV": 0.02}, "unpaired_electrons": {"0": 3, "-1": 2}, "capture_of_a_carrier": {"charge_before": -1, "captures": "hole", "zero_phonon_line_eV": 0.67, "relaxation_energy_eV": 0.12, "mean_phonon_energy_meV": 46, "huang_rhys_factor": 2.6, "classical_barrier_to_nonradiative_capture_eV": 0.62, "emission_peak_if_radiative_eV": 0.55, "emission_width_at_300_K_eV": 0.21}}, "ground_state": {"method": "r²SCAN", "program": "our DFT code", "energy_above_hull_meV_per_atom": 37, "magnetic_order": "none"}, "notes_on_the_results": {"notes": ["Aligned by the mean electrostatic potential, HSE06's valence-band top lies 0.45 eV below r²SCAN's, and its conduction-band bottom 0.09 eV above r²SCAN's, whose gap is 0.65 eV with the supercell's settings. Unless it is said below, a deep level stays put while those edges move, so its depth changes by that edge's shift.", "It isn't clear whether one of its orbitals shifts with a band edge from r²SCAN to HSE06, which leaves its donor level (between 0.58 and 0.92 eV below the conduction-band bottom) unsettled.", "At a charge of +1, its nearest S (at first 2.22 Å away) moves about 0.05 Å inwards, and its 3 nearest Fe (at first 2.28 Å away) move about 0.05 Å outwards. At a charge of 0, with three unpaired electrons and 70% of the atoms' spin on four Fe, its nearest S (at first 2.22 Å away) moves about 0.05 Å outwards, and its 3 nearest Fe (at first 2.28 Å away) move about 0.1 Å outwards. At a charge of −1, with two unpaired electrons and 69% of the atoms' spin on two Fe, its nearest S (at first 2.22 Å away) moves about 0.15 Å inwards, and its 3 nearest Fe (at first 2.28 Å away) move about 0.05 Å outwards.", "These energies put the crystal 15 meV per atom above its competing phases of other formulas, which is within the functional's error, so it is taken as level with them, which narrows the chemical potentials' range or fixes them.", "At a charge of −1 the defect can capture a hole from the valence-band top, which frees 0.67 eV. The atoms then move, by 1.3 amu^½ Å in mass-weighted distance, and give 0.12 eV to phonons, so the emission peaks at 0.55 eV. Of that relaxation, 0.02 eV is the correction for the cell's size, mostly for the ions' polarisation beyond it. The motion and its forces are only those within the cell. By the forces that set off that motion, the phonons' mean energy is 46 meV, and so the Huang–Rhys factor is 2.6. That makes the band 0.18 eV wide at half its height in the cold, and 0.21 eV at 300 K. The two states' parabolas cross 0.62 eV up, which is the classical barrier to capture without light. Any error in HSE06's gap passes into these energies. Stiff modes rule the phonons' mean energy, so the Huang–Rhys factor is a lower bound. In our tests in GaN, this method's emission peaks were 0.15 to 0.9 eV too low.", "The energy at a charge of +1 turns on whether one of its orbitals shifts with a band edge from r²SCAN to HSE06, so neither that nor its levels are settled. Whether a charge more positive than 0 is stable isn't known, since that turns on an energy that this method can't give.", "These numbers aren't settled, and are only for information. With the Fermi level at the valence-band top, the formation energy came out at 2.45 eV at a charge of +3, 2.09 eV at +2 and 2.04 eV at +1. Counted from the valence-band top, the runs put the level (+1/0) at 0.61 eV. In mid-gap the formation energy came out at 2.63 eV.", "At a charge of −2 and −3, where it isn't stable, the last carriers may be the band's own, which only so small a cell holds near the defect. Each charge's spin was chosen at a k-point that splits degenerate levels, and in PBEsol unless another came close there, so a higher one may be the true one. HSE06 may make the gap of a non-magnetic compound of Fe far too wide, as it does pyrite's by over 1 eV, so levels may lie nearer one edge or both than is given. The edges' error also passes into the formation energies of charged states, and of those with a shallow or localised carrier.", "The remaining notes are on the crystal's structure and ground state.", "The crystal lies 37 meV per atom above another structure of this formula, one from our own calculations in space group P2_1/c too but with its atoms arranged differently.", "At its size, the gap in r²SCAN is typically 20 to 40% too narrow, by our tests, and can be under half the real one."]}, "run_times": {"this_property": ["Our DFT code, r²SCAN single point (12 atoms, 72 k-points): 7 s on 4 vCPUs (AMD EPYC).", "Our DFT code, HSE06 single point with band energies (12 atoms, 96 k-points, bands at 4 k-points): 2.2 min on 16 vCPUs (AMD EPYC).", "Our DFT code, r²SCAN single point with band energies (12 atoms, 144 k-points, bands at 4 k-points): 12 s on 4 vCPUs (AMD EPYC).", "Our DFT code, r²SCAN DFPT Γ-point phonons, permittivity and Born charges with their ground state (12 atoms, 150 k-points, further k-points of its own for the field's response): 37 s on 16 vCPUs (AMD EPYC).", "pydefect, finite-size charge corrections, 27 runs: 2 to 3 s each on 4 vCPUs (AMD EPYC), summing to 63 s.", "Its runs, timed or not, include those on the perfect crystal, and any on an element, but not those behind its hull of competing phases."]}}